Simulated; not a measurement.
{"formula": "CsScSn2F8", "space_group": "P-1", "property": "spin–orbit splittings at the band edges", "method": {"name": "r²SCAN with spin–orbit coupling", "program": "dft", "known_error": "In our tests on 11 semiconductors with no atom heavier than tellurium, r²SCAN's split-off energies were typically 5% under the measured ones (in Carrier and Wei, arXiv:cond-mat/0403409), while its gaps are usually too narrow, and its spin splittings have had only one test against measurement (Sakano et al., arXiv:1205.3005)."}, "notes": ["The bands, and so the gap, were made self-consistent with spin–orbit coupling, with no atom moved.", "The crystal has an inversion, which with time reversal keeps every level twofold, so no band's spins are split.", "Coordinates of k are in the reciprocal axes of the conventional cell.", "The remaining notes are on the crystal's structure and ground state.", "The gap of a halide in r²SCAN is typically 25 to 35% too narrow, by our tests."], "caution": "The crystal's structure or ground state is in some doubt; see the notes after the results.", "values": {"r²SCAN_gap_without_the_coupling_eV": 3.4, "r²SCAN_gap_with_the_coupling_eV": 3.38, "valence_top_at": "zone-boundary point k = (0.5, 0.5, 0)", "conduction_bottom_at": "Γ", "valence_spin_splitting_meV": 0, "valence_spin_splitting_coefficient_α_eV_Å": 0, "conduction_spin_splitting_meV": 0, "conduction_spin_splitting_coefficient_α_eV_Å": 0}, "structure": {"cell": {"a": 5.506, "b": 5.266, "c": 8.024, "alpha": 85.87, "beta": 92.4, "gamma": 84.2}, "sites": [["Cs", "1a", 0, 0, 0], ["Sc", "1b", 0, 0, 0.5], ["Sn", "2i", 0.4579, 0.4872, 0.289], ["F", "2i", 0.0946, 0.7115, 0.3565], ["F", "2i", 0.2534, 0.8592, 0.6839], ["F", "2i", 0.2568, 0.1908, 0.3835], ["F", "2i", 0.293, 0.4191, 0.0708]], "relaxed_in": "r²SCAN", "starting_structure": "a calculated one from the Alexandria database"}, "ground_state": {"method": "r²SCAN", "program": "dft", "energy_above_hull_meV_per_atom": 46, "magnetic_order": "none"}, "notes_on_the_results": {"notes": ["Without the coupling, neither edge is a threefold level that lies clear of the other bands, so no split-off energy is given.", "The remaining notes are on the crystal's structure and ground state.", "The crystal's relaxation moved far from the starting structure."]}, "run_times": {"this_property": ["r²SCAN+SOC single point with band energies (12 atoms, 40 k-points, with a search for the band edges over many further k-points): 24 s on 16 vCPUs (Intel Xeon)."]}}